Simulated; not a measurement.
{"formula": "Sc2Ru5SnB2", "space_group": "P4/mbm", "property": "relaxed structure and formation energy", "method": {"name": "r²SCAN", "program": "dft", "known_error": "On alloys and other crystals with few anions or none in our tests, it missed measured formation enthalpies by 0.05 eV per atom and volumes by 1.5% on average. Its competing phases and elements may have used any of our builds. Put on one zero, their energies agreed within 0.13 meV per atom in nine of ten, but about one magnetic run in fifty ended in another state."}, "notes": ["A learned potential took the relaxation's first steps, and DFT finished it. No distortion of lower symmetry was looked for, except any that an order of spins or orbitals brings, so the crystal may be unstable against one.", "The values with spin–orbit coupling rest on a further run, with no atom moved. All the others leave it out.", "The hull is built from a list of measured and predicted phases of these elements, in the same method. Most of those were relaxed by a learned potential and then loosely by DFT, which in a few left the potential's cell as it was.", "In our tests the cohesive energies of 22 transition metals missed by 0.4 eV per atom on average, and a compound carries its elements' errors in proportion.", "The states at the Fermi level are averaged over about 0.1 eV.", "A label such as Ru1 counts that element's sites, in the structure's order.", "Our list of phases has no other structure of this formula, so none was compared.", "r²SCAN puts grey tin, the reference for Sn, about 0.1 eV per atom too far below white tin, the metal (against the real difference in Mehl et al., arXiv:2010.07168). So a metal's formation energy can be about 0.1 eV too high for each Sn atom, as our fit to measured intermetallics also finds, with a wide scatter. That changes its energy above the hull only where elemental Sn is a competing phase."], "structure": {"cell": {"a": 9.48, "c": 3.061}, "sites": [["Sc", "4g", 0.1753, 0.6753, 0], ["Ru", "2c", 0, 0.5, 0.5], ["Ru", "8j", 0.0712, 0.2221, 0.5], ["Sn", "2a", 0, 0, 0], ["B", "4g", 0.378, 0.878, 0]], "relaxed_in": "r²SCAN", "before_relaxation": {"source": "a calculated one from the Alexandria database", "space_group": "P4/mbm", "cell": {"a": 9.56, "c": 3.079}, "sites": [["Sc", "4g", 0.1764, 0.6764, 0], ["Ru", "2c", 0, 0.5, 0.5], ["Ru", "8j", 0.0703, 0.2229, 0.5], ["Sn", "2a", 0, 0, 0], ["B", "4g", 0.3771, 0.8771, 0]]}}, "values": {"formation_energy_eV_per_atom": -0.567, "energy_above_hull_meV_per_atom": 22, "cohesive_energy_eV_per_atom": 6.09, "band_gap_eV": 0.0, "states_at_fermi_level_per_eV_per_atom": 0.79, "unenhanced_sommerfeld_coefficient_mJ_per_K2_per_mol_of_atoms": 1.87, "density_g_per_cm3": 8.88, "volume_Å3_per_atom": 13.76, "magnetic_order": "none", "formation_energy_with_spin_orbit_eV_per_atom": -0.567, "band_gap_with_spin_orbit_eV": 0.0, "states_at_fermi_level_with_spin_orbit_per_eV_per_atom": 0.78, "dimensions_of_bonding": 3, "is_polar": false, "nearest_neighbours_Å": {"Ru–B": 2.18, "Ru–Sn": 2.69, "Sc–B": 2.72}, "neighbours": {"Sc": "3 B (1 at 2.72 and 2 at 2.86 Å), 10 Ru (2 at 2.80, 4 at 2.88 and 4 at 2.96 Å) and 2 Sc at 3.06 Å", "Ru1": "4 B at 2.24 Å, 6 Ru (4 at 2.72 and 2 at 3.06 Å) and 4 Sc at 2.80 Å", "Ru2": "2 B at 2.18 Å (89° apart), 2 Sn at 2.69 Å, 6 Ru at 2.72 to 3.13 Å and 4 Sc (2 at 2.88 and 2 at 2.96 Å)", "Sn": "8 Ru at 2.69 Å and 2 Sn at 3.06 Å", "B": "6 Ru (4 at 2.18 and 2 at 2.24 Å) and 3 Sc (1 at 2.72 and 2 at 2.86 Å)"}, "shortest_distances_of_other_pairs_Å": {"Sc–Sn": 3.5}, "lowest_mixture_of_other_formulas": [{"formula": "Sc2Ru5B4", "space_group": "Pbam", "share_of_atoms": 0.55, "formation_energy_eV_per_atom": -0.683, "structure_is_from": "the Materials Project"}, {"formula": "ScRu2Sn", "space_group": "Fm-3m", "share_of_atoms": 0.4, "formation_energy_eV_per_atom": -0.535, "structure_is_from": "the Materials Project"}, {"formula": "Ru", "share_of_atoms": 0.05}], "energy_above_that_mixture_meV_per_atom": 22}, "notes_on_the_results": {"notes": ["The formation energy is relative to hcp Sc (ferromagnetic in r²SCAN, unlike the real metal; the moments lower that metal by about 40 meV per Sc atom), hcp Ru, grey Sn and α-rhombohedral B.", "No lower state came from starting with parallel or opposed spins."]}, "run_times": {"relaxation_and_ground_state": ["The learned potential PET-MAD, first guess at the structure, which DFT may not use (20 atoms): 16 s on 4 vCPUs (Intel Xeon).", "r²SCAN single point, 7 runs (20 atoms): from 13 s (112 k-points, light settings) to 34 s (112 k-points, spin-polarised, light settings) on 4 vCPUs (AMD EPYC), summing to 3.0 min.", "r²SCAN single point, 6 runs: from 11 s (20 atoms, 324 k-points) to 31 s (40 atoms, 72 k-points, spin-polarised, light settings) on 16 vCPUs (AMD EPYC), summing to 1.8 min.", "r²SCAN relaxation, 2 runs (20 atoms): 14 s (144 k-points, 5 steps) and 17 s (324 k-points, 4 steps) on 16 vCPUs (AMD EPYC).", "r²SCAN single point with band energies (20 atoms, 162 k-points, bands at 114 k-points): 15 s on 16 vCPUs (AMD EPYC).", "r²SCAN single point with density of states (20 atoms, 90 k-points, 720-point k-mesh for the density of states): 16 s on 16 vCPUs (AMD EPYC).", "r²SCAN+SOC single point with density of states (20 atoms, 90 k-points, 720-point k-mesh for the density of states): 63 s on 16 vCPUs (AMD EPYC).", "Together these used 75 vCPU-minutes."]}}